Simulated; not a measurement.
{"formula": "VC10N2H8F3", "space_group": "I222", "property": "effective masses", "method": {"name": "r²SCAN+rVV10 without spin–orbit coupling or phonons, as the bare bands' conductivity masses, averaged over each edge's carriers at 300 K", "program": "The DFT code and BoltzTraP2 26.3.1", "known_error": "We have no test on magnets or on bands as narrow as its electrons' and holes', whose masses depend strongly on the functional, and whose real carriers often hop as small polarons."}, "notes": ["The layers lie in the ac plane.", "A carrier's mass is the harmonic mean over directions.", "The distance to the next band is the least at one k-point, among the states within 0.1 eV of the edge.", "The masses are averaged over magnetic domains.", "The moments are held in their order, which a real crystal may have lost at 300 K. Another order, even of nearly the same energy, can halve or double a heavy mass.", "Values are capped at 50 mₑ. A heavier mass is only rough, and the interpolation's noise can make it far too light.", "The remaining notes are on the crystal's structure and ground state.", "Without a U, the gap in r²SCAN+rVV10 of a compound with moments on an open d shell can be several times too narrow.", "r²SCAN+rVV10 can choose the wrong magnetic order, or give one to a crystal that really has none."], "caution": "Some of these results are doubtful; see the notes after them.", "values": {"electron_mass_mₑ": 12, "electron_masses_by_direction_mₑ": {"along a": 4.8, "along c": 32, "along b": "over 50"}, "electron_mass_within_layers_mₑ": 8.3, "electron_density_of_states_mass_mₑ": 14, "effective_density_of_conduction_states_at_300_K_per_cm3": 1.3e+21, "distance_to_the_next_conduction_band_of_its_spin_eV": 0.0, "hole_mass_mₑ": "over 50", "hole_masses_by_direction_mₑ": {"along c": "over 50", "along b": "over 50", "along a": "over 50"}, "hole_mass_within_layers_mₑ": "over 50", "hole_density_of_states_mass_mₑ": 25, "effective_density_of_valence_states_at_300_K_per_cm3": 3.1e+21, "distance_to_the_next_valence_band_of_its_spin_eV": 0.37}, "structure": {"cell": {"a": 3.846, "b": 10.69, "c": 11.283}, "sites": [["N", "4i", 0, 0, 0.1877], ["H", "8k", 0.1985, 0.1888, 0.4164], ["H", "8k", 0.1913, 0.1794, 0.1954], ["V", "2a", 0, 0, 0], ["C", "4i", 0, 0, 0.4348], ["C", "8k", 0.1066, 0.1008, 0.2487], ["C", "8k", 0.1069, 0.1054, 0.3712], ["F", "2b", 0.5, 0, 0], ["F", "4g", 0, 0.1743, 0]], "relaxed_in": "r²SCAN+rVV10", "starting_structure": "a measured one from the Crystallography Open Database"}, "ground_state": {"method": "r²SCAN+rVV10", "program": "dft", "energy_above_hull_meV_per_atom": 182, "magnetic_order": "antiferromagnetic"}, "notes_on_the_results": {"notes": ["Electrons: 4.81 mₑ along a, 31.8 along c and 54 along b, with a harmonic mean of 11.6. Within the layers the mass runs from 4.81 mₑ along a to 31.8 along c, with a harmonic mean of 8.35. Their density-of-states mass, with all bands and valleys, is 14.2 mₑ. At the edge's own wavevector, the next band of its spin lies 0.02 eV higher. Among the states within 0.1 eV of the edge, that vertical distance falls to zero.", "Holes: 380 mₑ along c, 560 along b and 3200 along a, with a harmonic mean of 630. Within the layers the mass runs from 380 mₑ along c to 3200 along a, with a harmonic mean of 670. Their density-of-states mass, with all bands and valleys, is 24.7 mₑ. At the edge's own wavevector, the next band of its spin lies 0.40 eV lower. Among the states within 0.1 eV of the edge, that vertical distance falls to about 0.37 eV.", "The gap of these bands, 1.15 eV, is well under HSE06's, 2.82, but HSE06 can overstate the gaps of such compounds, so either may be the nearer.", "The magnetic cell is twice as large as the crystal's primitive cell. That folds the bands, so the next band can be the same one, brought from another wavevector."]}, "run_times": {"this_property": ["r²SCAN+rVV10 single point with band energies, 6 runs (48 atoms, 96 k-points, spin-polarised): from 30 s (bands at 1 k-point) to 3.0 min (bands at 320 k-points) on 16 vCPUs (AMD EPYC), summing to 10 min.", "BoltzTraP2, band interpolation and Boltzmann transport (48 atoms, 10 bands, 311 irreducible k-points): 5 s on 4 vCPUs (AMD EPYC).", "Together these used 2.7 vCPU-hours."]}}